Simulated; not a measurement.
{"material": "amorphous Hf₀.₇Nb₀.₃O₂.₁₅ on 4H-SiC", "family": "amorphous insulators on GaN and silicon carbide", "design": {"channel": "4H-SiC", "host": "Hf", "guest": "Nb", "share": 0.3, "nitrogen": 0}, "what": "one cell of amorphous Hf₀.₇Nb₀.₃O₂.₁₅", "formula": "Hf23Nb10O71", "method": "Quenched from the melt with the learned potential PET-MAD, which also gave the vibrations, and relaxed with its cell in r²SCAN (our DFT code). The gap with vibrations is from one snapshot, so its difference from the gap at rest is noisy. A gap is at Γ. It passes over one filled level for every 20 anions, and up to as many empty ones that are spread over fewer than ten atoms. The optical permittivity is from r²SCAN in VASP.", "check_against_measurements": {"summary": "Barriers for holes were compared with 18 photoemission values from three groups, mostly of simple oxides on GaN. A change of insulator within one group's values was 0.63 eV off, against 1.03 eV for predicting no change, but among the metal oxides alone it was hardly better than predicting no change. Barriers for electrons failed the same check (1.6 eV off, no better than no change), and oxynitrides, the interface's own dipole and the other properties are unchecked.", "properties": {"barrier for holes": {"bar": "missed, with an error in a change of 0.63 eV, where 0.5 was allowed and predicting no change gives 1.03", "least_change_taken_as_resolved": "0.65 eV"}}, "failed": {"barrier for electrons": "an error in a change of 1.63 eV, against a bar of 0.50 and 1.60 for predicting no change"}}, "known_limit": "Against 12 measured cases on GaN and SiC, ten of this method's conduction edges were within about 0.8 eV, as often high as low. MgO's was about 3 eV too low, and that of an oxide of Al and Ti 1.5 eV too high. So a change in the barrier for electrons between insulators was no better than predicting none.", "caveats": ["By our own rule, a cell is partly crystallised if its cations' strongest Bragg peak is over half a perfect crystal's. Glassy ones have 0.15 to 0.4 of it, and some lie between.", "The hybrid's gaps of these glasses can miss those of real films by about 2 eV either way. Silica's is 9.9 eV against a measured 8.9 (Afanas'ev and Stesmans, 2000), and MgO's barriers on GaN are 2.3 eV for holes and 0.1 for electrons, against a measured 1.2 and 2.8 (Supardan and colleagues, 2019)."], "quench_ps": 13.8, "partly_crystallised": false, "density_g_cm3": 6.943, "optical_permittivity_zz": 4.07, "gap_ev": {"r2scan": 4.129, "hse06": 5.226, "dielectric_dependent_pbe0": 5.956, "dielectric_dependent_pbe0_with_vibrations": 5.572}, "cations": {"Hf": {"anions_around": 6.13, "median_bond_angstrom": 2.101}, "Nb": {"anions_around": 5.8, "median_bond_angstrom": 1.979}}, "largest_force_left_ev_angstrom": 0.33, "structure_from_learned_potential": {"lattice_angstrom": [[11.339, 0.0, 0.0], [0.0, 11.339, 0.0], [0.0, 0.0, 11.339]], "sites_fractional": [["O", 0.8783, 0.7894, 0.8195], ["O", 0.4039, 0.8983, 0.8643], ["Hf", 0.7904, 0.9434, 0.8417], ["O", 0.9491, 0.405, 0.1463], ["Hf", 0.5827, 0.8538, 0.5957], ["O", 0.8584, 0.5072, 0.3204], ["O", 0.3157, 0.4141, 0.6878], ["O", 0.0701, 0.7318, 0.1353], ["O", 0.0665, 0.1944, 0.756], ["O", 0.324, 0.7569, 0.0137], ["O", 0.9666, 0.1266, 0.15], ["O", 0.6626, 0.0888, 0.3508], ["Hf", 0.5331, 0.6672, 0.2591], ["O", 0.3574, 0.6068, 0.2294], ["O", 0.1261, 0.8648, 0.7054], ["Hf", 0.6592, 0.5484, 0.6956], ["Hf", 0.8177, 0.473, 0.9093], ["O", 0.5307, 0.6781, 0.0695], ["Nb", 0.6163, 0.4675, 0.4301], ["O", 0.9195, 0.2472, 0.3328], ["Hf", 0.5526, 0.4922, 0.0273], ["O", 0.1413, 0.3014, 0.3207], ["Hf", 0.0747, 0.0325, 0.6441], ["Hf", 0.2334, 0.2577, 0.7505], ["O", 0.5337, 0.3063, 0.0281], ["Nb", 0.2969, 0.8429, 0.4059], ["O", 0.4656, 0.7933, 0.3773], ["O", 0.3397, 0.1889, 0.8846], ["O", 0.252, 0.4531, 0.4857], ["O", 0.986, 0.1223, 0.5149], ["O", 0.2089, 0.9699, 0.489], ["O", 0.9259, 0.0266, 0.7518], ["O", 0.9572, 0.5731, 0.9856], ["Hf", 0.5625, 0.9558, 0.3086], ["O", 0.4714, 0.928, 0.1334], ["O", 0.8055, 0.1036, 0.915], ["Nb", 0.7754, 0.87, 0.1263], ["Hf", 0.3372, 0.0936, 0.5273], ["O", 0.5929, 0.4979, 0.2199], ["O", 0.5491, 0.4271, 0.5945], ["O", 0.8522, 0.9327, 0.2725], ["Hf", 0.81, 0.1163, 0.2613], ["Hf", 0.981, 0.7582, 0.6775], ["O", 0.2512, 0.0653, 0.7082], ["Hf", 0.3373, 0.3187, 0.0199], ["O", 0.185, 0.5685, 0.0144], ["O", 0.6803, 0.9277, 0.7098], ["Hf", 0.8567, 0.8351, 0.4331], ["O", 0.6383, 0.6279, 0.3961], ["O", 0.6997, 0.0304, 0.1283], ["O", 0.6438, 0.8082, 0.2248], ["O", 0.2669, 0.7132, 0.4967], ["Nb", 0.0918, 0.493, 0.8817], ["Hf", 0.2173, 0.574, 0.6201], ["O", 0.4468, 0.4647, 0.4054], ["O", 0.122, 0.8627, 0.9485], ["O", 0.7528, 0.2424, 0.1481], ["O", 0.138, 0.5475, 0.2471], ["O", 0.7475, 0.4923, 0.5438], ["Nb", 0.8978, 0.2101, 0.8084], ["O", 0.7564, 0.3064, 0.9019], ["O", 0.19, 0.2217, 0.5569], ["O", 0.5671, 0.0857, 0.8883], ["Nb", 0.395, 0.3623, 0.5483], ["Hf", 0.4297, 0.0659, 0.7879], ["O", 0.9677, 0.8945, 0.552], ["O", 0.4107, 0.2115, 0.6597], ["O", 0.6783, 0.8814, 0.4507], ["O", 0.9407, 0.6989, 0.3573], ["O", 0.8241, 0.5568, 0.7558], ["Hf", 0.9037, 0.562, 0.4873], ["O", 0.9846, 0.4028, 0.5196], ["Hf", 0.6648, 0.1842, 0.9974], ["Hf", 0.2374, 0.803, 0.8341], ["O", 0.0508, 0.631, 0.5745], ["Hf", 0.281, 0.4517, 0.3053], ["O", 0.2057, 0.369, 0.8952], ["Hf", 0.7645, 0.4028, 0.2125], ["O", 0.6574, 0.8579, 0.9719], ["O", 0.6828, 0.3396, 0.3607], ["O", 0.1064, 0.4724, 0.7224], ["Nb", 0.231, 0.6764, 0.1292], ["O", 0.8495, 0.7189, 0.124], ["O", 0.35, 0.3499, 0.1912], ["Nb", 0.0414, 0.2653, 0.1778], ["O", 0.8268, 0.2492, 0.6818], ["O", 0.4523, 0.975, 0.6215], ["O", 0.6272, 0.5098, 0.8655], ["O", 0.3888, 0.2406, 0.438], ["O", 0.3909, 0.478, 0.9805], ["O", 0.1694, 0.257, 0.0828], ["O", 0.8838, 0.9098, 0.0062], ["Hf", 0.9861, 0.761, 0.9704], ["O", 0.4091, 0.001, 0.3864], ["O", 0.2984, 0.6677, 0.7405], ["Hf", 0.9686, 0.5936, 0.199], ["O", 0.578, 0.6944, 0.6616], ["O", 0.08, 0.6745, 0.8267], ["O", 0.741, 0.4969, 0.0654], ["Nb", 0.4913, 0.8352, 0.0073], ["O", 0.2409, 0.8122, 0.2604], ["O", 0.9672, 0.3706, 0.8811], ["Nb", 0.0442, 0.2655, 0.4623], ["O", 0.8345, 0.7132, 0.5657]]}, "structure_after_r2scan": {"lattice_angstrom": [[11.405, -0.068, -0.342], [-0.068, 10.969, 0.271], [-0.342, 0.271, 11.813]], "sites_fractional": [["O", 0.8876, 0.7865, 0.827], ["O", 0.3938, 0.8919, 0.8922], ["Hf", 0.7888, 0.9339, 0.846], ["O", 0.9379, 0.4323, 0.158], ["Hf", 0.5831, 0.8819, 0.5863], ["O", 0.8527, 0.5049, 0.3281], ["O", 0.3319, 0.4311, 0.6915], ["O", 0.0607, 0.7325, 0.1325], ["O", 0.0748, 0.1983, 0.7588], ["O", 0.3708, 0.777, 0.1039], ["O", 0.9569, 0.1553, 0.1304], ["O", 0.661, 0.0896, 0.3208], ["Hf", 0.5137, 0.6644, 0.2058], ["O", 0.3516, 0.583, 0.228], ["O", 0.0844, 0.866, 0.7126], ["Hf", 0.6716, 0.5674, 0.6661], ["Hf", 0.8216, 0.4857, 0.8946], ["O", 0.5412, 0.6953, 0.028], ["Nb", 0.6088, 0.458, 0.4257], ["O", 0.9297, 0.2313, 0.3282], ["Hf", 0.559, 0.5159, 0.986], ["O", 0.1433, 0.2891, 0.323], ["Hf", 0.0511, 0.0403, 0.6567], ["Hf", 0.2281, 0.2921, 0.7724], ["O", 0.5338, 0.3125, 0.997], ["Nb", 0.3104, 0.8118, 0.4035], ["O", 0.4558, 0.7834, 0.3286], ["O", 0.3229, 0.1906, 0.9007], ["O", 0.2496, 0.4227, 0.4923], ["O", 0.9518, 0.1315, 0.5325], ["O", 0.234, 0.929, 0.4861], ["O", 0.924, 0.0384, 0.772], ["O", 0.9604, 0.5793, 0.9667], ["Hf", 0.5558, 0.9494, 0.3071], ["O", 0.4779, 0.9859, 0.141], ["O", 0.7732, 0.1054, 0.8872], ["Nb", 0.7855, 0.8644, 0.1203], ["Hf", 0.3349, 0.0608, 0.5573], ["O", 0.5824, 0.5036, 0.1656], ["O", 0.5478, 0.4324, 0.5947], ["O", 0.8499, 0.9303, 0.2717], ["Hf", 0.8073, 0.1201, 0.2453], ["Hf", 0.9543, 0.7377, 0.6794], ["O", 0.2546, 0.0037, 0.7262], ["Hf", 0.3495, 0.324, 0.0366], ["O", 0.1851, 0.5958, 0.0122], ["O", 0.7043, 0.9178, 0.6998], ["Hf", 0.8494, 0.834, 0.4319], ["O", 0.6178, 0.6084, 0.3548], ["O", 0.7319, 0.0428, 0.105], ["O", 0.6256, 0.825, 0.1929], ["O", 0.287, 0.6684, 0.484], ["Nb", 0.0977, 0.5035, 0.8876], ["Hf", 0.2171, 0.569, 0.618], ["O", 0.4406, 0.434, 0.4074], ["O", 0.1673, 0.8392, 0.9533], ["O", 0.7394, 0.2654, 0.1445], ["O", 0.1436, 0.544, 0.2525], ["O", 0.7451, 0.4769, 0.5351], ["Nb", 0.8967, 0.2167, 0.8156], ["O", 0.7704, 0.3115, 0.9068], ["O", 0.1706, 0.1598, 0.5503], ["O", 0.5445, 0.0589, 0.9336], ["Nb", 0.3942, 0.3537, 0.562], ["Hf", 0.4105, 0.0676, 0.8154], ["O", 0.9421, 0.895, 0.5584], ["O", 0.3688, 0.21, 0.686], ["O", 0.6759, 0.878, 0.4425], ["O", 0.9519, 0.6979, 0.3761], ["O", 0.8417, 0.5722, 0.7368], ["Hf", 0.9035, 0.5459, 0.4878], ["O", 0.0023, 0.3935, 0.5123], ["Hf", 0.6689, 0.1899, 0.9971], ["Hf", 0.2331, 0.8243, 0.8026], ["O", 0.0463, 0.6255, 0.584], ["Hf", 0.2826, 0.4238, 0.3091], ["O", 0.2237, 0.3886, 0.911], ["Hf", 0.7486, 0.4326, 0.1982], ["O", 0.6758, 0.8667, 0.9756], ["O", 0.67, 0.3486, 0.3386], ["O", 0.1226, 0.457, 0.7343], ["Nb", 0.2335, 0.6861, 0.1409], ["O", 0.8318, 0.7041, 0.156], ["O", 0.3595, 0.3255, 0.2042], ["Nb", 0.0357, 0.2888, 0.1794], ["O", 0.8329, 0.2741, 0.6915], ["O", 0.4713, 0.9942, 0.6669], ["O", 0.6394, 0.525, 0.8285], ["O", 0.3947, 0.2115, 0.4767], ["O", 0.3929, 0.4925, 0.0076], ["O", 0.16, 0.3059, 0.0924], ["O", 0.9006, 0.8946, 0.0121], ["Hf", 0.0135, 0.7598, 0.963], ["O", 0.4508, 0.9582, 0.4509], ["O", 0.2899, 0.6892, 0.7176], ["Hf", 0.9769, 0.6071, 0.2313], ["O", 0.5721, 0.7084, 0.6246], ["O", 0.0849, 0.6697, 0.8159], ["O", 0.7389, 0.5068, 0.0346], ["Nb", 0.506, 0.8829, 0.0246], ["O", 0.2195, 0.7996, 0.2727], ["O", 0.9746, 0.3754, 0.8829], ["Nb", 0.0417, 0.2472, 0.4588], ["O", 0.8177, 0.6963, 0.5526]]}, "run_times": ["r²SCAN and HSE06 on the channel's crystal in our DFT code (8 atoms): 8 s on 16 vCPUs (Intel Xeon).", "melt, quench and vibrations of the glass with PET-MAD, 6 runs (104 atoms): 2,087 to 2,902 s each on 4 vCPUs (AMD EPYC).", "r²SCAN relaxation of the glass in our DFT code, 6 runs (104 atoms): 132 to 905 s each on 16 vCPUs (AMD EPYC, Intel Xeon).", "levels of the glass in our DFT code, once with HSE06 and twice with dielectric-dependent PBE0, 6 runs (104 atoms): 396 to 592 s each on 16 vCPUs (AMD EPYC, Intel Xeon).", "melt and quench of the insulator on the channel with PET-MAD, 10 runs (265 atoms): 1,234 to 2,702 s each on 16 vCPUs (AMD EPYC, Intel Xeon).", "r²SCAN relaxation of the stack in our DFT code, 10 runs (361 atoms): 233 to 558 s each on 16 vCPUs (AMD EPYC, Intel Xeon)."]}